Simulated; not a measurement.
{"material": "amorphous Hf₇₂Ta₂₈ oxide", "family": "amorphous high-κ oxides", "design": {"base": "Hf", "second": "Ta", "second_percent": 28, "third": null, "third_percent": 0, "fourth": null, "fourth_percent": 0, "nitrogen": 0}, "nominal_atomic_percent": {"Hf": 22.93, "O": 68.15, "Ta": 8.92}, "method": "One cell of this glass, which learned potentials quenched from the melt and DFT then relaxed. One cell's values scatter about the glass's. Springs kept the hot anions from pairing. So fast a quench leaves more disorder than a real glass has, and the composition may really crystallise or unmix. VASP then calculated the cells in r²SCAN+rVV10 at one k-point, without spin. A cell counts as relaxed if no force is over 0.15 eV/Å. A learned potential proposes how the ions follow a strain or a field, and directions in which it slides are pinned. That can leave one cell's modulus a fifth too high. The moduli are Voigt's averages, an upper bound. Neighbours are counted within 1.32 times the cation's usual distance to its three nearest anions, and their means are over the cations. The mean bond length averages each kind of bond's median. The formation energy is from the elements' crystals and molecules, whose runs had their own cutoff and k-meshes, with no correction. The electrons' responses are plain r²SCAN's. The spectrum is of independent electrons on a finer mesh, with the empty bands raised by HSE06's shift. Tauc's line is fitted where α is 30,000 to 200,000 per cm, and no gap is given where it ends well below the cells' lowest transitions. The index is at 633 nm, from ε∞ in a finite field, with that spectrum's dispersion.", "check_against_measurements": {"summary": "Against measurements on dense films and bulk glasses of oxides and oxynitrides, this method's mean error, and its root-mean-square error in a change, were: density 1% low and 5% (45 cases); Young's modulus 18% low and 21% (29 cases); index 1% high and 3% (34 cases); dielectric constant κ 3% low and 37% (76 cases); Tauc gap 13% low and 23% (31 cases, and 1 with no value). Over amorphous materials of all sorts, they were 1% high and 2% for 50 bond lengths, and 1% high and 13% for 53 coordination numbers. No formation energy or thermal conductivity was compared.", "properties": {"density": {"bar": "met", "least_change_taken_as_resolved": "12%"}, "Young's modulus": {"bar": "missed, with an error in a change of 21% (23% among films), against a bar of 11% and 64% for predicting no change", "least_change_taken_as_resolved": "26%"}, "refractive index": {"bar": "missed, with an error in a change of 4.1% among films, against a bar of 3.5% and 19% for predicting no change", "least_change_taken_as_resolved": "7%"}, "dielectric constant κ": {"bar": "missed, with an error in a change of 37% (45% among films), against a bar of 15% and 90% for predicting no change", "least_change_taken_as_resolved": "57%"}, "Tauc gap": {"bar": "missed, with an error in a change of 23%, against a bar of 9% and 39% for predicting no change", "least_change_taken_as_resolved": "26%"}, "mean bond length": {"bar": "missed, with an error in a change of 2.7% among films, against a bar of 2% and 22% for predicting no change", "least_change_taken_as_resolved": "4%"}, "mean coordination number": {"bar": "missed, with an error in a change of 13% (15% among films), against a bar of 10% and 69% for predicting no change", "least_change_taken_as_resolved": "17%"}}}, "atoms_in_the_cell": {"Hf": 23, "O": 71, "Ta": 10}, "density_g_per_cm3": 9.062, "youngs_modulus_gpa": 131.865, "mean_coordination": 6.091, "mean_bond_length_angstrom": 2.064, "formation_energy_ev_per_atom": -3.483, "bulk_modulus_gpa": 125.669, "shear_modulus_gpa": 49.756, "failures": [], "structure_from_the_learned_potential": {"cubic_cell_side_angstrom": 10.926, "positions_angstrom": {"Hf": [[6.232, 7.438, 10.571], [8.175, 10.111, 1.336], [8.464, 7.065, 2.645], [0.038, 1.064, 10.237], [8.649, 2.156, 7.798], [1.991, 6.15, 2.637], [3.682, 2.968, 6.04], [4.943, 0.98, 2.228], [5.341, 5.587, 4.688], [7.244, 2.296, 10.866], [2.911, 6.599, 10.263], [6.687, 1.775, 5.291], [0.25, 8.82, 0.404], [9.34, 6.341, 9.085], [5.535, 4.194, 9.02], [1.777, 2.394, 2.692], [6.569, 10.72, 8.906], [3.721, 1.524, 9.458], [3.646, 8.869, 7.978], [10.353, 4.052, 0.954], [7.509, 4.0, 2.633], [3.439, 9.542, 0.732], [8.705, 5.364, 5.742]], "O": [[3.966, 7.665, 6.318], [7.362, 6.655, 9.02], [7.019, 9.311, 10.582], [9.22, 5.156, 2.281], [10.646, 2.709, 7.125], [9.949, 5.539, 10.718], [1.5, 7.164, 0.768], [9.134, 0.291, 2.8], [6.31, 4.325, 0.042], [1.005, 4.442, 2.266], [6.939, 1.051, 7.286], [4.023, 9.646, 4.667], [0.601, 2.122, 1.044], [8.178, 0.968, 9.657], [1.694, 4.897, 9.802], [6.781, 0.548, 1.127], [10.39, 4.507, 5.048], [10.27, 2.975, 9.766], [8.905, 7.009, 7.027], [5.53, 4.905, 2.724], [8.013, 3.634, 6.482], [7.408, 8.939, 2.838], [0.215, 1.927, 4.048], [9.899, 10.571, 0.352], [4.24, 5.008, 6.434], [4.802, 6.008, 9.533], [3.798, 0.57, 0.406], [3.363, 5.518, 1.204], [9.602, 7.006, 4.418], [9.455, 9.436, 4.807], [4.811, 9.834, 2.215], [10.379, 5.065, 7.994], [2.529, 9.997, 6.866], [8.696, 2.948, 1.186], [10.13, 0.6, 8.252], [1.039, 6.81, 5.81], [9.596, 8.294, 1.548], [4.077, 3.434, 10.335], [7.19, 6.706, 1.149], [3.62, 2.786, 1.958], [4.43, 7.746, 0.492], [4.435, 1.118, 5.747], [1.069, 7.782, 3.359], [1.635, 9.849, 1.339], [8.862, 1.112, 5.696], [1.848, 4.191, 6.934], [5.745, 8.611, 8.334], [3.23, 5.998, 4.247], [6.043, 2.679, 1.75], [5.731, 1.526, 9.777], [10.233, 8.065, 9.534], [4.359, 2.858, 7.947], [7.459, 3.42, 8.998], [4.431, 10.698, 8.667], [6.686, 9.019, 5.701], [2.97, 0.864, 3.354], [0.882, 10.285, 4.638], [2.265, 3.512, 4.438], [5.484, 7.416, 3.832], [6.572, 6.284, 6.301], [8.253, 9.437, 8.046], [0.075, 8.969, 6.831], [6.112, 0.433, 3.875], [1.702, 2.008, 9.238], [2.532, 6.875, 8.202], [2.006, 1.651, 6.097], [7.831, 2.703, 3.935], [0.702, 10.111, 9.608], [5.427, 3.381, 4.977], [2.852, 8.69, 9.837], [7.488, 5.523, 4.106]], "Ta": [[2.778, 0.03, 5.257], [5.74, 9.214, 3.958], [4.683, 4.147, 1.169], [2.758, 6.278, 6.389], [10.203, 9.638, 8.288], [0.625, 3.162, 5.521], [0.775, 3.818, 8.627], [0.081, 8.235, 4.906], [7.131, 7.888, 7.139], [9.938, 0.274, 4.418]]}}, "structure_relaxed_by_dft": {"cubic_cell_side_angstrom": 10.892, "positions_angstrom": {"Hf": [[6.19, 7.413, 10.536], [8.138, 10.071, 1.324], [8.418, 7.05, 2.662], [0.017, 1.055, 10.208], [8.633, 2.142, 7.759], [1.996, 6.121, 2.642], [3.674, 2.957, 6.014], [4.948, 0.991, 2.215], [5.345, 5.564, 4.675], [7.229, 2.315, 10.812], [2.882, 6.576, 10.247], [6.675, 1.778, 5.291], [0.247, 8.781, 0.409], [9.304, 6.323, 9.045], [5.511, 4.206, 8.937], [1.79, 2.38, 2.662], [6.539, 10.69, 8.89], [3.706, 1.531, 9.433], [3.617, 8.83, 7.978], [10.328, 4.045, 0.95], [7.507, 3.977, 2.627], [3.417, 9.53, 0.745], [8.695, 5.358, 5.745]], "O": [[3.976, 7.641, 6.328], [7.323, 6.62, 8.982], [6.986, 9.285, 10.551], [9.204, 5.149, 2.266], [10.625, 2.696, 7.094], [9.908, 5.521, 10.673], [1.473, 7.12, 0.797], [9.11, 0.301, 2.763], [6.298, 4.33, 0.004], [1.013, 4.418, 2.262], [6.92, 1.035, 7.266], [3.982, 9.583, 4.64], [0.6, 2.109, 1.027], [8.162, 0.971, 9.618], [1.655, 4.886, 9.788], [6.752, 0.557, 1.119], [10.344, 4.481, 5.0], [10.211, 2.966, 9.724], [8.883, 7.019, 7.011], [5.528, 4.894, 2.713], [7.972, 3.595, 6.422], [7.388, 8.924, 2.837], [0.219, 1.92, 4.017], [9.85, 10.512, 0.321], [4.269, 4.979, 6.466], [4.764, 6.003, 9.513], [3.772, 0.588, 0.412], [3.357, 5.508, 1.215], [9.567, 6.963, 4.424], [9.416, 9.399, 4.756], [4.799, 9.81, 2.214], [10.302, 5.038, 7.93], [2.515, 9.961, 6.857], [8.681, 2.934, 1.178], [10.1, 0.606, 8.221], [1.045, 6.787, 5.803], [9.568, 8.257, 1.558], [4.064, 3.44, 10.277], [7.165, 6.692, 1.145], [3.629, 2.781, 1.944], [4.405, 7.732, 0.509], [4.424, 1.103, 5.736], [1.088, 7.761, 3.357], [1.612, 9.834, 1.36], [8.845, 1.105, 5.692], [1.843, 4.192, 6.907], [5.709, 8.571, 8.343], [3.244, 5.973, 4.267], [6.041, 2.691, 1.716], [5.709, 1.512, 9.761], [10.207, 8.04, 9.509], [4.36, 2.824, 7.912], [7.417, 3.409, 8.934], [4.401, 10.654, 8.658], [6.644, 9.011, 5.701], [2.973, 0.859, 3.347], [0.882, 10.251, 4.621], [2.276, 3.502, 4.407], [5.506, 7.384, 3.819], [6.576, 6.26, 6.275], [8.217, 9.41, 8.032], [0.077, 8.94, 6.801], [6.097, 0.426, 3.872], [1.685, 2.024, 9.195], [2.51, 6.854, 8.192], [1.999, 1.654, 6.079], [7.819, 2.648, 3.903], [0.717, 10.099, 9.577], [5.403, 3.368, 4.936], [2.798, 8.656, 9.841], [7.477, 5.483, 4.1]], "Ta": [[2.769, 0.023, 5.237], [5.723, 9.199, 3.947], [4.691, 4.147, 1.144], [2.762, 6.244, 6.38], [10.172, 9.611, 8.266], [0.63, 3.153, 5.483], [0.756, 3.792, 8.597], [0.084, 8.21, 4.892], [7.1, 7.873, 7.136], [9.905, 0.278, 4.387]]}}, "run_times": ["melt and quench on the learned potential PET-MAD-S 1.6 (with VASP's single points, to correct its pressure), 3 runs (97 atoms): 5,925 to 6,952 s each on 4 vCPUs (AMD EPYC).", "r²SCAN+rVV10 relaxation in VASP, 6 runs (97 to 104 atoms): 381 to 1,076 s each on 16 vCPUs (AMD EPYC).", "r²SCAN response to a field in VASP, 4 runs (97 to 104 atoms): 1,697 to 2,866 s each on 16 vCPUs (AMD EPYC, Intel Xeon).", "r²SCAN+rVV10 force constants in VASP, 4 runs (97 to 104 atoms): 617 to 959 s each on 16 vCPUs (AMD EPYC).", "r²SCAN+rVV10 elastic constants in VASP, 5 runs (97 to 104 atoms): 757 to 1,112 s each on 16 vCPUs (AMD EPYC, Intel Xeon).", "HSE06 levels in VASP, 4 runs (97 to 104 atoms): 147 to 296 s each on 16 vCPUs (AMD EPYC, Intel Xeon).", "r²SCAN optical spectrum in VASP, 4 runs (97 to 104 atoms): 564 to 1,309 s each on 16 vCPUs (AMD EPYC, Intel Xeon).", "melt and quench on the learned potential PET-MAD-S 1.6, 3 runs (104 atoms): 3,998 to 4,305 s each on 4 vCPUs (Intel Xeon).", "r²SCAN+rVV10 elastic constants in VASP, with no result: 969 s on 16 vCPUs (Intel Xeon)."]}